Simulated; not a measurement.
{"formula": "Na2BeF4", "space_group": "P2_1/c", "property": "electric field gradients and quadrupole couplings", "method": {"name": "r²SCAN", "program": "dft", "known_error": "In our tests on 74 crystals, 83 quadrupole couplings of various elements lay typically 10% from the measured ones, and within 25% four times in five, though small ones can be far off."}, "notes": ["The gradients are for atoms at rest. Vzz is the tensor's principal value of largest size. A coupling is the size of eQVzz/h, for the isotope's tabulated quadrupole moment Q (Stone, IAEA, INDC(NDS)-0833, 2021). A site's number counts its element's sites in the structure's order.", "The remaining notes are on the crystal's structure and ground state.", "The gap of a halide in r²SCAN is typically 25 to 35% too narrow, by our tests."], "caution": "Some of these results are doubtful; see the notes after them.", "values": {"sites": {"Na1": {"Vzz_1e21_V_per_m2": 0.61, "asymmetry": 0.57, "Vzz_axis": "at 66° to its shortest bond (to F)", "isotope": "23Na", "quadrupole_coupling_size_MHz": 1.53, "highest_NQR_line_MHz": 0.806}, "Na2": {"Vzz_1e21_V_per_m2": -0.51, "asymmetry": 0.89, "Vzz_axis": "at 17° to its shortest bond (to F)", "isotope": "23Na", "quadrupole_coupling_size_MHz": 1.28, "highest_NQR_line_MHz": 0.722}, "Be": {"Vzz_1e21_V_per_m2": 0.075, "asymmetry": 0.89, "isotope": "9Be", "quadrupole_coupling_size_MHz": 0.096, "highest_NQR_line_MHz": 0.054}, "F1": {"Vzz_1e21_V_per_m2": 5.22, "asymmetry": 0.11}, "F2": {"Vzz_1e21_V_per_m2": 4.76, "asymmetry": 0.33}, "F3": {"Vzz_1e21_V_per_m2": 5.1, "asymmetry": 0.11}, "F4": {"Vzz_1e21_V_per_m2": 5.04, "asymmetry": 0.13}}}, "structure": {"cell": {"a": 5.533, "b": 7.926, "c": 8.773, "beta": 118.44}, "sites": [["Na", "4e", 0.0865, 0.1562, 0.3735], ["Na", "4e", 0.3531, 0.0137, 0.1338], ["Be", "4e", 0.2544, 0.6952, 0.9621], ["F", "4e", 0.0154, 0.6821, 0.433], ["F", "4e", 0.1743, 0.6067, 0.7896], ["F", "4e", 0.2876, 0.5644, 0.1015], ["F", "4e", 0.4818, 0.1957, 0.9777]], "relaxed_in": "r²SCAN", "starting_structure": "a measured one from the Crystallography Open Database"}, "ground_state": {"method": "r²SCAN", "program": "dft", "energy_above_hull_meV_per_atom": 0, "magnetic_order": "none"}, "notes_on_the_results": {"notes": ["Where the asymmetry is near 1, Vzz's sign and axis say little."]}, "run_times": {"this_property": ["r²SCAN single point with electric field gradients (28 atoms, 120 k-points): 11 s on 16 vCPUs (AMD EPYC)."]}}